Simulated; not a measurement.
{"formula": "Y2Ta2GeSi", "space_group": "P4mm", "property": "a calculation that gave no result", "of": {"calculation": "magnetocrystalline anisotropy", "settings": {"functional": "r2SCAN", "self-consistent": false}}, "method": {"name": "magnetocrystalline anisotropy, for the crystal as relaxed in r²SCAN", "program": "dft"}, "notes": ["The remaining notes are on the crystal's structure and ground state.", "r²SCAN can give a metal moments that are too large, or that the real one lacks, and can choose the wrong order."], "structure": {"cell": {"a": 3.997, "c": 7.853}, "sites": [["Y", "1a", 0, 0, 0], ["Y", "1b", 0.5, 0.5, 0.2952], ["Ta", "2c", 0.5, 0, 0.6521], ["Ge", "1a", 0, 0, 0.4083], ["Si", "1b", 0.5, 0.5, 0.8848]], "relaxed_in": "r²SCAN", "starting_structure": "a calculated one from the Open Quantum Materials Database"}, "ground_state": {"method": "r²SCAN", "program": "dft", "energy_above_hull_meV_per_atom": 45, "magnetic_order": "ferromagnetic"}, "notes_on_the_results": {"notes": ["The anisotropy is not settled, since the spins' response to spin–orbit coupling could not be solved."]}, "run_times": {"this_calculation": ["r²SCAN single point with force-theorem magnetic anisotropy, stopped by an error (6 atoms, 432 k-points, spin-polarised): 20 s on 16 vCPUs (AMD EPYC)."]}}